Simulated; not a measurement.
{"formula": "BaHo2CuO5", "space_group": "Pnma", "property": "formation and cohesive energy", "units": {"formation energy": "eV per atom"}, "notes": ["The measured volume is a single paper's, mostly at room temperature, and other papers' can differ from it by 1 or 2%.", "These energies are for 0 K, without zero-point motion, and without spin–orbit coupling unless their method names it.", "The starting structure is a measured one from the Crystallography Open Database, with 36 atoms in the primitive cell.", "Our PAW files hold the 4f electrons of Ho in the core, as those of a trivalent ion, so its 4f moments and levels are left out unless a method treats that shell by name.", "The ground states with a U are in r²SCAN+U (U = 3 eV on Cu).", "Each ground state has the lowest of a few collinear magnetic orders, which needn't be the real crystal's.", "A method without structure_from relaxed the crystal itself. Its time sums all of its runs on this crystal, with any search of magnetic orders. A method with structure_from starts from that ground state, whose runs its time leaves out, and so does one with relaxed_again_from, which then relaxes the crystal by its own method. Runs on elements and free atoms, which many crystals share, are mostly left out too. Machines differ, so like runs' times can differ severalfold. K-points are counted before symmetry."], "calculated": {"the local density approximation": [{"method": "LDA", "program": "dft", "notes": ["Its PAW files were made for PBE, and in tests two programs' LDA formation energies typically differed by 0.01 eV per atom, and by 0.02 in oxides."], "values": {"formation energy": -3.083}, "volume_above_measured_percent": -6.6, "magnetic_order": "antiferromagnetic", "vCPU_hours": 11, "longest_run": "LDA single point with band energies (72 atoms, 48 k-points, bands at 47 k-points, spin-polarised): 15 min on 16 vCPUs (Intel Xeon)"}], "GGAs": [{"method": "BLYP", "program": "dft", "values": {"formation energy": -2.814}, "volume_above_measured_percent": 5.6, "magnetic_order": "antiferromagnetic", "vCPU_hours": 7.3, "longest_run": "BLYP single point with band energies (72 atoms, 45 k-points, bands at 32 k-points, spin-polarised): 6.0 min on 16 vCPUs (Intel Xeon)"}, {"method": "PBE", "program": "dft", "values": {"formation energy": -2.705}, "volume_above_measured_percent": 1.3, "magnetic_order": "antiferromagnetic", "vCPU_hours": 8.0, "longest_run": "PBE single point with band energies (72 atoms, 48 k-points, bands at 47 k-points, spin-polarised): 7.5 min on 16 vCPUs (Intel Xeon)"}, {"method": "PBEsol", "program": "dft", "values": {"formation energy": -2.817}, "volume_above_measured_percent": -3.4, "magnetic_order": "antiferromagnetic", "vCPU_hours": 16, "longest_run": "PBEsol single point (72 atoms, 108 k-points, spin-polarised): 16 min on 16 vCPUs (AMD EPYC)"}, {"method": "revPBE", "program": "dft", "values": {"formation energy": -2.546}, "volume_above_measured_percent": 3.8, "magnetic_order": "antiferromagnetic", "vCPU_hours": 7.0, "longest_run": "revPBE single point with band energies (72 atoms, 48 k-points, bands at 48 k-points, spin-polarised): 5.9 min on 16 vCPUs (AMD EPYC)"}, {"method": "RPBE", "program": "dft", "values": {"formation energy": -2.527}, "volume_above_measured_percent": 4.8, "magnetic_order": "antiferromagnetic", "vCPU_hours": 7.1, "longest_run": "RPBE single point with band energies (72 atoms, 45 k-points, bands at 48 k-points, spin-polarised): 5.2 min on 16 vCPUs (AMD EPYC)"}], "GGAs with dispersion forces": [{"method": "PBE+D3", "program": "dft", "values": {"formation energy": -2.793}, "volume_above_measured_percent": -1.2, "magnetic_order": "antiferromagnetic", "vCPU_hours": 9.1, "longest_run": "PBE+D3 single point with band energies (72 atoms, 48 k-points, bands at 47 k-points, spin-polarised): 8.0 min on 16 vCPUs (Intel Xeon)"}, {"method": "revPBE+D3", "program": "dft", "values": {"formation energy": -2.709}, "volume_above_measured_percent": -1.0, "magnetic_order": "antiferromagnetic", "vCPU_hours": 10, "longest_run": "revPBE+D3 single point with band energies (72 atoms, 48 k-points, bands at 20 k-points, spin-polarised): 13 min on 16 vCPUs (Intel Xeon)"}], "meta-GGAs": [{"method": "r²SCAN", "program": "dft", "values": {}, "volume_above_measured_percent": -1.6, "magnetic_order": "antiferromagnetic", "vCPU_hours": 5.0, "longest_run": "r²SCAN single point with band energies (72 atoms, 48 k-points, bands at 55 k-points, spin-polarised): 3.3 min on 16 vCPUs (Intel Xeon)"}, {"method": "r²SCAN+D3", "program": "dft", "values": {"formation energy": -3.078}, "volume_above_measured_percent": -2.7, "magnetic_order": "antiferromagnetic", "vCPU_hours": 5.5, "longest_run": "r²SCAN+D3 single point with band energies (72 atoms, 48 k-points, bands at 34 k-points, spin-polarised): 3.5 min on 16 vCPUs (Intel Xeon)"}, {"method": "r²SCAN+D4", "program": "dft", "values": {"formation energy": -3.078}, "volume_above_measured_percent": -2.3, "magnetic_order": "antiferromagnetic", "vCPU_hours": 6.0, "longest_run": "r²SCAN+D4 single point with band energies (72 atoms, 48 k-points, bands at 34 k-points, spin-polarised): 4.2 min on 16 vCPUs (Intel Xeon)"}, {"method": "r²SCAN+rVV10", "program": "dft", "values": {}, "volume_above_measured_percent": -2.8, "magnetic_order": "antiferromagnetic", "vCPU_hours": 5.4, "longest_run": "r²SCAN+rVV10 single point with band energies (72 atoms, 48 k-points, bands at 55 k-points, spin-polarised): 3.3 min on 16 vCPUs (AMD EPYC)"}], "functionals with a Hubbard U": [{"method": "r²SCAN+U", "program": "dft", "is_fitted_to_such_measurements": true, "notes": ["The reference energies of O₂, F₂, Cl₂ and each metal with a U, and most values of U, were fitted to measured formation enthalpies, which may have included this crystal's."], "values": {}, "volume_above_measured_percent": -1.4, "magnetic_order": "antiferromagnetic", "vCPU_hours": 7.4, "longest_run": "r²SCAN+U single point with band energies (72 atoms, 48 k-points, bands at 56 k-points, spin-polarised): 7.7 min on 16 vCPUs (Intel Xeon)"}], "hybrid functionals": [{"method": "B3LYP", "program": "dft", "values": {"formation energy": -2.986}, "volume_above_measured_percent": 2.2, "magnetic_order": "antiferromagnetic", "vCPU_hours": 53, "longest_run": "B3LYP relaxation (72 atoms, 3 k-points, spin-polarised, 8 steps): 39 min on 32 vCPUs (Intel Xeon)"}, {"method": "HSE06", "program": "dft", "values": {"formation energy": -2.851}, "volume_above_measured_percent": -1.5, "magnetic_order": "antiferromagnetic", "vCPU_hours": 39, "longest_run": "HSE06 relaxation (72 atoms, 3 k-points, spin-polarised, 7 steps): 22 min on 32 vCPUs (AMD EPYC)"}, {"method": "HSE06+D3", "program": "dft", "values": {"formation energy": -2.97}, "volume_above_measured_percent": -4.7, "magnetic_order": "antiferromagnetic", "vCPU_hours": 43, "longest_run": "HSE06+D3 relaxation (36 atoms, 6 k-points, spin-polarised, 7 steps): 32 min on 16 vCPUs (AMD EPYC)"}, {"method": "HSEsol", "program": "dft", "values": {"formation energy": -2.959}, "volume_above_measured_percent": -4.5, "magnetic_order": "antiferromagnetic", "vCPU_hours": 49, "longest_run": "HSEsol relaxation (72 atoms, 3 k-points, spin-polarised, 7 steps): 39 min on 32 vCPUs (AMD EPYC)"}, {"method": "PBE0", "program": "dft", "values": {}, "volume_above_measured_percent": -1.6, "magnetic_order": "antiferromagnetic", "vCPU_hours": 50, "longest_run": "PBE0 relaxation (72 atoms, 3 k-points, spin-polarised, 7 steps): 36 min on 32 vCPUs (Intel Xeon)"}, {"method": "r²SCAN0", "program": "dft", "values": {"formation energy": -3.1}, "volume_above_measured_percent": -2.9, "magnetic_order": "antiferromagnetic", "vCPU_hours": 52, "longest_run": "r²SCAN0 relaxation (72 atoms, 3 k-points, spin-polarised, 8 steps): 39 min on 32 vCPUs (AMD EPYC)"}, {"method": "r²SCANh", "program": "dft", "values": {"formation energy": -3.059}, "volume_above_measured_percent": -2.1, "magnetic_order": "antiferromagnetic", "vCPU_hours": 43, "longest_run": "r²SCANh relaxation (36 atoms, 6 k-points, spin-polarised, 6 steps): 40 min on 16 vCPUs (Intel Xeon)"}]}}